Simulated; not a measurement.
{"title": "SiH₄(g) → SiH₃* + H*, at the two atoms of one dimer (bare Si and bare Si) on otherwise H-covered 3C-SiC(001)-2×1", "sort": "dissociative adsorption", "process": "epitaxy on 3C-SiC from the vapour, or its doping, pretreatment or contamination", "equation": "SiH₄(g) → SiH₃* + H*", "surface": "H-covered 3C-SiC(001)-2×1: rows of dimers, eight to a cell, on the face that ends in Si. Each dangling bond bears H, except at the reacting site. The site is the two atoms of one dimer (Si and Si), which are bare. What it costs to uncover a site isn't counted. In the equation, * marks a group on the surface.", "molecules": ["silane"], "series": [{"series": "dissociative adsorption, as the crystal changes (reaction: SiH₄(g) → SiH₃* + H*; face: (001)-2×1; cover of the other sites: H; site: the two atoms of one dimer)", "what_changes": "the crystal", "here": "3C-SiC, at the two atoms of one dimer (bare Si and bare Si)"}, {"series": "dissociative adsorption, as the reaction changes (crystal: 3C-SiC; face: (001)-2×1; cover of the other sites: H; at the two atoms of one dimer (bare Si and bare Si))", "what_changes": "the reaction", "here": "SiH₄(g) → SiH₃* + H*"}], "method": {"slab": "The slab has 7 atomic layers, and was built at the bulk's r²SCAN+rVV10 lattice constants. Its lowest two layers are held, as is the underside's ending of H on dimers. The top's reconstruction and cover were chosen, and weren't tested against others. For this record DFT relaxed all but the 48 held atoms of the slab's 142 (Si₆₄C₄₈H₃₀), in a periodic cell of 12.31 by 12.31 Å at 90° (1.52 nm²) that is 25 Å high.", "dft": "Plane-wave PAW DFT in our DFT code, with a cutoff of 510 eV (around which the plane waves fade out), a 2×2 mesh of k-points shifted from Γ by 0.5 and 0.5 of a step, Gaussian smearing of 0.02 eV and a dipole correction. Each gas is one molecule in a box, at the same cutoff. Structures were converged on r²SCAN+rVV10's own forces, to 0.03 eV/Å unless a doubt says otherwise, by our optimiser, in which a learned potential only chooses the next point. Each energy is then a single point with a search for lower electronic states, magnetic ones included. The values in HSE06-D3(BJ), rev-vdW-DF2 and RPBE are such single points on r²SCAN+rVV10's structures, and not those methods' own minima or saddles. RPBE has no dispersion term, so can put a state that dispersion binds, as it does a large adsorbed molecule, far too high.", "search": "Paths were searched with the potential PET-MAD (PET-MAD-S 1.6, learned from r²SCAN without spin), with D3(BJ) added. From 2 choices of reacting atoms it relaxed 96 poses with the bonds half made, tried to climb from 4 of them to saddles, and drove the bonds from 10 other starts, and found 9 paths, repeats included. 2 of the lowest paths were then tried in DFT. The record gives one that runs downhill from the gas if there is one, and otherwise the lowest, preferring those without side reactions. Each saddle has a negative curvature in DFT, and was followed down on both sides. A lower path, or another reaction altogether, may exist. Any barrier between the gas and the path's start wasn't searched for in DFT.", "zero_point_terms": "They are harmonic, from the vibrations of 13 atoms at and around the reacting bonds, with all the others held. Each is for r²SCAN+rVV10's own states, and needn't suit a method whose value is between others.", "warnings": "The optimiser's points go through the program's interface for dynamics, which can warn of a trajectory's energy whenever the search jumps to an unrelated structure. A real change of electronic state at a given structure shows against its single point, and is then listed as a doubt."}, "known_errors": ["This sort of step missed our check against measurements. Against 3 measured activation energies of hydrides' and HCl's sticking on Si(001) and Ge(001), with zero-point terms added and the lowest of our mechanisms for each, r²SCAN+rVV10 was off by 0.33 eV on average (98% of their mean size), and too low in each. On the same structures the error was 0.26 eV (77%) in HSE06-D3(BJ), 0.21 eV (62%) in rev-vdW-DF2, 0.19 eV (57%) in RPBE. An apparent activation energy of sticking is only a rough measure of the saddle's energy from the gas.", "In 94 random steps of this kind, a second search with two to four times the tries found a path more than 0.1 eV lower, or one with no barrier, in 6, where barriers averaged 1.0 eV. Six slower ones hadn't ended, and neither search can find a mechanism that wasn't among its routes.", "On our structures, mostly of non-metals, VASP's single points repeated 133 of r²SCAN+rVV10's barriers to 0.008 eV on average (1% of their mean size), and 159 reaction energies to 0.012 eV (1%). A finer k-mesh moved such values by under 0.01 eV on average (under 1%), and by 0.17 eV at most.", "Energies are electronic ones, extrapolated to no smearing, with no zero-point, thermal or entropy terms and no spin–orbit coupling. They hold for this slab and coverage, and the slab's size wasn't varied for this case."], "reacting_bonds": {"site_and_mechanism": "SiH₃ goes to a surface Si atom and H to the other", "bonds_to_form": ["Si143–Si11", "H144–Si12"], "bonds_to_break": ["Si143–H144"]}, "outcome": "One saddle was found on the path.", "values": [{"quantity": "barrier", "definition": "The energy of the saddle less that of the path's start.", "eV": {"r²SCAN+rVV10": 0.14, "HSE06-D3(BJ)": 0.13, "rev-vdW-DF2": 0.17, "RPBE": 0.2}, "agreement": "The slab's 3 methods with dispersion span 0.04 eV, or 29% of r²SCAN+rVV10's value.", "zero_point_term_to_add_eV": {"r²SCAN+rVV10": -0.03}}, {"quantity": "saddle's energy from the gas", "definition": "The energy of the saddle less that of the reactants apart. It's negative where the saddle lies below the gas's level.", "eV": {"r²SCAN+rVV10": -0.38, "HSE06-D3(BJ)": -0.58, "rev-vdW-DF2": -0.27, "RPBE": 0.27}, "agreement": "The slab's 3 methods with dispersion agree on the sign, and span 0.31 eV, or 82% of r²SCAN+rVV10's value. RPBE, without dispersion, has the opposite sign to r²SCAN+rVV10.", "zero_point_term_to_add_eV": {"r²SCAN+rVV10": 0.04}}, {"quantity": "reverse barrier", "definition": "The energy of the saddle less that of the path's end.", "eV": {"r²SCAN+rVV10": 2.7, "HSE06-D3(BJ)": 2.77, "rev-vdW-DF2": 2.52, "RPBE": 2.54}, "agreement": "The slab's 3 methods with dispersion span 0.25 eV, or 9% of r²SCAN+rVV10's value.", "zero_point_term_to_add_eV": {"r²SCAN+rVV10": -0.07}}, {"quantity": "largest rise", "definition": "Each method's own largest rise from one state to a later one, between the reactants and the products, among the states that it calculated. In r²SCAN+rVV10 it's from the path's start to the saddle.", "eV": {"r²SCAN+rVV10": 0.14, "HSE06-D3(BJ)": 0.13, "rev-vdW-DF2": 0.17, "RPBE": 0.27}, "agreement": "The slab's 3 methods with dispersion span 0.04 eV, or 29% of r²SCAN+rVV10's value.", "zero_point_term_to_add_eV": {"r²SCAN+rVV10": -0.03}}, {"quantity": "adsorption energy", "definition": "The energy of the path's start less that of the reactants apart. It's negative where the gas binds, before it reacts. Only places near the reacting sites were searched.", "eV": {"r²SCAN+rVV10": -0.52, "HSE06-D3(BJ)": -0.7, "rev-vdW-DF2": -0.44, "RPBE": 0.07}, "agreement": "The slab's 3 methods with dispersion agree on the sign, and span 0.26 eV, or 50% of r²SCAN+rVV10's value. RPBE, without dispersion, has the opposite sign to r²SCAN+rVV10.", "zero_point_term_to_add_eV": {"r²SCAN+rVV10": 0.07}}, {"quantity": "reaction energy", "definition": "The energy of the path's end less that of the reactants apart. It's negative where the step releases energy. The product is the minimum in which this path ends, and may not be the lowest.", "eV": {"r²SCAN+rVV10": -3.08, "HSE06-D3(BJ)": -3.34, "rev-vdW-DF2": -2.78, "RPBE": -2.26}, "agreement": "The slab's 3 methods with dispersion agree on the sign, and span 0.56 eV, or 18% of r²SCAN+rVV10's value. RPBE, without dispersion, has the same sign as r²SCAN+rVV10.", "zero_point_term_to_add_eV": {"r²SCAN+rVV10": 0.11}}], "rate_constants": {"about": "log₁₀ of rates in s⁻¹ over one saddle at one site, by harmonic transition-state theory. Each takes its method's energies, and r²SCAN+rVV10's quantum vibrations of the atoms that the zero-point terms cover, with those under 50 cm⁻¹ raised to that. The spread is that of the methods with dispersion. It isn't the whole error, since tunnelling, other paths, anharmonic motion and the other atoms' entropy are left out. None is given where a barrier is too low for the theory, or from a molecule that the method binds by under 3kT. They haven't been checked against measurements, and aren't rates of growth or etching.", "tables": [{"of": "From the gas over the saddle. It's for a free site and an ideal gas at 1 Torr, and holds while adsorbed molecules mostly desorb again. None is given where they would mostly fill the site.", "rates": [{"celsius": 1100, "log10_per_second": {"r²SCAN+rVV10": 4.1, "HSE06-D3(BJ)": null, "rev-vdW-DF2": 3.7, "RPBE": 1.7}}, {"celsius": 1350, "log10_per_second": {"r²SCAN+rVV10": 4.0, "HSE06-D3(BJ)": 4.7, "rev-vdW-DF2": 3.7, "RPBE": 2.0}, "spread_in_decades": 1.0}, {"celsius": 1600, "log10_per_second": {"r²SCAN+rVV10": 4.0, "HSE06-D3(BJ)": 4.5, "rev-vdW-DF2": 3.7, "RPBE": 2.3}, "spread_in_decades": 0.8}]}, {"of": "From the path's start over the saddle. The molecule can desorb instead, so this doesn't rank gases by how readily they react.", "rates": [{"celsius": 1100, "log10_per_second": {"r²SCAN+rVV10": 12.1, "HSE06-D3(BJ)": 12.1, "rev-vdW-DF2": 11.9, "RPBE": null}, "spread_in_decades": 0.2}, {"celsius": 1350, "log10_per_second": {"r²SCAN+rVV10": 12.1, "HSE06-D3(BJ)": 12.2, "rev-vdW-DF2": null, "RPBE": null}}, {"celsius": 1600, "log10_per_second": {"r²SCAN+rVV10": null, "HSE06-D3(BJ)": 12.2, "rev-vdW-DF2": null, "RPBE": null}}]}, {"of": "Backwards from the path's end over the saddle.", "rates": [{"celsius": 1100, "log10_per_second": {"r²SCAN+rVV10": 3.7, "HSE06-D3(BJ)": 3.5, "rev-vdW-DF2": 4.4, "RPBE": 4.3}, "spread_in_decades": 0.9}, {"celsius": 1350, "log10_per_second": {"r²SCAN+rVV10": 5.2, "HSE06-D3(BJ)": 5.0, "rev-vdW-DF2": 5.8, "RPBE": 5.7}, "spread_in_decades": 0.8}, {"celsius": 1600, "log10_per_second": {"r²SCAN+rVV10": 6.3, "HSE06-D3(BJ)": 6.2, "rev-vdW-DF2": 6.8, "RPBE": 6.8}, "spread_in_decades": 0.6}]}]}, "notes": ["HSE06-D3(BJ)'s values are less sure, since the program warned of the surface before the step and the saddle (dispersion reference change)."], "states": {"about": "All of these are r²SCAN+rVV10's, unless a key names another method. An atom's number is its place in the cell, and a bonded neighbour is any atom within about 1.3 times the sum of the covalent radii, which at a saddle can be a mere contact. Energies count from the surface before the step, with any arriving gas far away. An imaginary wavenumber is from DFT's curvature along a direction that the optimiser's model gave, so its size is a lower limit. Stiff vibrations are the harmonic ones above 1300 cm⁻¹, of the atoms around the reacting bonds alone. Bader's charges are left out where their basins were doubtful, and on a slab with covalent bonds between like atoms, where their signs can mislead. Löwdin's are on another scale, and are too positive by the electrons that their orbitals miss, as their mean shows. A slab's gap and edges are those of the whole thin slab at its k-points, surface states and underside included, so they aren't the material's own. Those points omit Γ, so they can overstate even the slab's gap, and serve only to compare states. Where a molecule has no bound empty level, its LUMO is a state of its box. The dipole is the whole cell's, and is positive where its positive end is on top.", "in_order": [{"state": "the surface before the step", "is": "a minimum", "bonded_neighbours_Å": {"Si11": "C23 1.99, C27 1.99, Si12 2.37", "Si12": "C24 1.83, C28 1.83, Si11 2.37"}, "loewdin_charges_e": {"Si11": 0.19, "Si12": 0.81, "mean of all atoms": 0.04}, "gap_eV": {"r²SCAN+rVV10": 1.06, "HSE06-D3(BJ)": 1.6}, "band_edges_from_the_vacuum_eV": {"r²SCAN+rVV10": {"highest_filled": -4.86, "lowest_empty": -3.8}, "HSE06-D3(BJ)": {"highest_filled": -5.11, "lowest_empty": -3.51}}, "dipole_e_Å": 0.04}, {"state": "the arriving gas", "is": "a molecule of SiH₄", "lengths_Å": {"Si143–H144": 1.48}, "stiff_vibrations_per_cm": [2237, 2242, 2243, 2244], "bonded_neighbours_Å": {"Si143": "H146 1.48, H145 1.48, H144 1.48, H147 1.48", "H144": "Si143 1.48"}, "loewdin_charges_e": {"Si143": 0.56, "H144": -0.08, "mean of all atoms": 0.05}, "homo_lumo_gap_eV": {"r²SCAN+rVV10": 8.81, "HSE06-D3(BJ)": 9.0}}, {"state": "the path's start", "is": "a minimum", "energy_eV": -0.52, "lengths_Å": {"Si143–Si11": 3.64, "H144–Si12": 1.79, "Si143–H144": 1.55}, "stiff_vibrations_per_cm": [1860, 2216, 2286, 2307], "bonded_neighbours_Å": {"Si11": "C23 1.98, C27 1.98, Si12 2.38", "Si12": "H144 1.79, C28 1.84, C24 1.84, Si11 2.38, Si143 2.91", "Si143": "H146 1.47, H147 1.47, H145 1.48, H144 1.55, Si12 2.91", "H144": "Si143 1.55, Si12 1.79"}, "loewdin_charges_e": {"Si11": 0.14, "Si12": 0.76, "Si143": 0.68, "H144": -0.09, "mean of all atoms": 0.04}, "gap_eV": {"r²SCAN+rVV10": 1.56, "HSE06-D3(BJ)": 2.06}, "dipole_e_Å": 0.42, "other_bonds_since_the_reactants": "Si12–Si143 formed"}, {"state": "the saddle", "is": "a saddle", "energy_eV": -0.38, "lengths_Å": {"Si143–Si11": 3.07, "H144–Si12": 1.59, "Si143–H144": 1.8}, "angles_deg": {"H144–Si143–Si11": 94, "Si143–H144–Si12": 94}, "imaginary_wavenumber_per_cm": 260, "stiff_vibrations_per_cm": [1758, 2146, 2243, 2281], "bonded_neighbours_Å": {"Si11": "C23 1.97, C27 1.97, Si12 2.58", "Si12": "H144 1.59, C28 1.85, C24 1.85, Si143 2.48, Si11 2.58", "Si143": "H147 1.47, H146 1.47, H145 1.49, H144 1.80, Si12 2.48", "H144": "Si12 1.59, Si143 1.80"}, "loewdin_charges_e": {"Si11": 0.23, "Si12": 0.67, "Si143": 0.63, "H144": -0.02, "mean of all atoms": 0.04}, "gap_eV": {"r²SCAN+rVV10": 1.72, "HSE06-D3(BJ)": 2.23}, "dipole_e_Å": 0.25}, {"state": "the path's end", "is": "a minimum", "energy_eV": -3.08, "lengths_Å": {"Si143–Si11": 2.37, "H144–Si12": 1.49, "Si143–H144": 3.92}, "stiff_vibrations_per_cm": [2189, 2202, 2219, 2229], "bonded_neighbours_Å": {"Si11": "C27 1.90, C23 1.90, Si143 2.37, Si12 2.39", "Si12": "H144 1.49, C24 1.88, C28 1.88, Si11 2.39", "Si143": "H146 1.48, H147 1.48, H145 1.49, Si11 2.37", "H144": "Si12 1.49"}, "loewdin_charges_e": {"Si11": 0.5, "Si12": 0.66, "Si143": 0.36, "H144": -0.08, "mean of all atoms": 0.04}, "gap_eV": {"r²SCAN+rVV10": 2.49, "HSE06-D3(BJ)": 3.04}, "dipole_e_Å": 0.1}]}, "structures": {"about": "Positions in Å of the reacting groups and the atoms that hold them, with the vacuum along +z. The slab is periodic in its plane, so two bonded atoms may be printed a cell apart. The minima and saddles are r²SCAN+rVV10's.", "the path's start": "Si11 6.33 6.16 13.98; Si12 8.68 6.16 13.59; C23 6.17 4.61 12.76; C24 9.22 4.60 12.76; C27 6.17 7.71 12.76; C28 9.22 7.71 12.76; Si143 8.97 6.16 16.49; H144 9.65 6.16 15.09; H145 10.17 6.16 17.36; H146 8.19 7.40 16.60; H147 8.19 4.92 16.60", "the saddle": "Si11 6.28 6.15 13.99; Si12 8.83 6.16 13.67; C23 6.19 4.62 12.77; C24 9.20 4.59 12.75; C27 6.19 7.69 12.77; C28 9.20 7.72 12.75; Si143 8.48 6.17 16.13; H144 9.82 6.16 14.92; H145 9.70 6.20 17.00; H146 7.75 7.43 16.35; H147 7.80 4.89 16.36", "the path's end": "Si11 6.50 6.16 13.83; Si12 8.89 6.16 13.78; C23 6.17 4.61 12.78; C24 9.21 4.61 12.76; C27 6.17 7.70 12.77; C28 9.22 7.70 12.76; Si143 5.81 6.21 16.09; H144 9.59 6.15 15.08; H145 7.06 6.36 16.90; H146 4.92 7.36 16.42; H147 5.14 4.96 16.51"}, "run_times": ["relaxations with the learned potential PET-MAD and D3(BJ) (142 atoms): 204 s on 8 vCPUs (AMD EPYC).", "search for the step's paths with the learned potential PET-MAD and D3(BJ) (147 atoms): 3,463 s on 16 vCPUs (AMD EPYC).", "r²SCAN+rVV10 relaxation in our DFT code, with the learned potential PET-MAD choosing the steps, 4 runs (142 to 147 atoms): 93 to 312 s each on 16 vCPUs (AMD EPYC, Intel Xeon).", "r²SCAN+rVV10 single point in our DFT code, with a search for lower electronic states, 7 runs (142 to 147 atoms): 123 to 403 s each on 16 vCPUs (AMD EPYC, Intel Xeon, Intel Xeon 6975P-C, Intel Xeon Platinum 8488C).", "r²SCAN+rVV10 relaxation of a molecule in our DFT code, with the learned potential PET-MAD choosing the steps (5 atoms): 19 s on 8 vCPUs (AMD EPYC).", "r²SCAN+rVV10 single point of a molecule in our DFT code, with a search for lower electronic states (5 atoms): 20 s on 8 vCPUs (AMD EPYC).", "r²SCAN+rVV10 search for saddles and their ends in our DFT code, with the learned potential PET-MAD choosing the steps (147 atoms): 845 s on 16 vCPUs (AMD EPYC).", "rev-vdW-DF2 single point of a molecule in our DFT code, with a search for lower electronic states (5 atoms): 10 s on 8 vCPUs (AMD EPYC).", "RPBE single point of a molecule in our DFT code, with a search for lower electronic states (5 atoms): 6 s on 8 vCPUs (AMD EPYC).", "HSE06-D3(BJ) single point of a molecule in our DFT code, with a search for lower electronic states (5 atoms): 15 s on 8 vCPUs (AMD EPYC).", "rev-vdW-DF2 single point in our DFT code, with a search for lower electronic states (142 atoms): 104 s on 16 vCPUs (AMD EPYC).", "RPBE single point in our DFT code, with a search for lower electronic states (142 atoms): 100 s on 16 vCPUs (AMD EPYC).", "HSE06-D3(BJ) single point in our DFT code, with a search for lower electronic states (142 atoms): 22 s on one H100.", "rev-vdW-DF2 single points on 3 structures in our DFT code, with a search for lower electronic states (147 atoms): 464 s on 16 vCPUs (Intel Xeon Platinum 8488C).", "RPBE single points on 3 structures in our DFT code, with a search for lower electronic states (147 atoms): 405 s on 16 vCPUs (Intel Xeon).", "HSE06-D3(BJ) single points on 3 structures in our DFT code, with a search for lower electronic states (147 atoms): 56 s on one H100.", "r²SCAN+rVV10 force constants by finite differences in our DFT code, 4 runs (142 to 147 atoms): 670 to 2,411 s each on 16 vCPUs (AMD EPYC, Intel Xeon).", "r²SCAN+rVV10 force constants by finite differences in our DFT code (5 atoms): 48 s on 8 vCPUs (AMD EPYC)."]}